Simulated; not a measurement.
{"formula": "Bi2MnS4", "space_group": "Fd-3m", "property": "band gap", "method": {"name": "HSE06, without phonons or spin–orbit coupling, but for the values that name the coupling", "program": "dft", "known_error": "In our tests on 44 magnetic insulators of 3d metals, HSE06 missed the measured gap, mostly an edge of absorption, by 0.7 eV on average, and was usually too wide."}, "notes": ["That is with the moments along c, and is only an estimate, since a magnet's band edges may be other states in the two methods.", "The remaining notes are on the crystal's structure and ground state.", "r²SCAN+rVV10 can choose the wrong magnetic order, or give one to a crystal that really has none."], "caution": "The crystal's structure or ground state is in some doubt; see the notes after the results.", "values": {"band_gap_eV": 2.22, "gap_type": "indirect", "valence_top_at": "X", "conduction_bottom_at": "Γ", "least_direct_gap_eV": 2.63, "least_direct_gap_at": "L", "band_gap_with_spin_orbit_eV": 1.84}, "structure": {"origin_choice": 2, "cell": {"a": 11.227}, "sites": [["Bi", "16c", 0, 0, 0], ["Mn", "8b", 0.375, 0.375, 0.375], ["S", "32e", 0.2505, 0.2505, 0.2505]], "relaxed_in": "r²SCAN+rVV10", "starting_structure": "a calculated one from the Alexandria database"}, "ground_state": {"method": "r²SCAN+rVV10", "program": "dft", "energy_above_hull_meV_per_atom": 49, "band_gap_eV": 1.83, "band_gap_with_spin_orbit_eV": 1.45, "magnetic_order": "antiferromagnetic"}, "notes_on_the_results": {"notes": ["The gap with spin–orbit coupling is HSE06's, less the 0.38 eV that the coupling takes from the gap in r²SCAN+rVV10 on this structure.", "The remaining notes are on the crystal's structure and ground state.", "Another structure of this formula, one built by analogy with a form of MnSb₂S₄, in space group C2/m, lies 49 meV per atom below the crystal."]}, "run_times": {"this_property": ["HSE06 single point with band energies (14 atoms, 3×3×3 k-mesh, bands at 4 k-points, spin-polarised): 60 s on 16 vCPUs (AMD EPYC).", "PBEsol+U single point (14 atoms, 2×2×2 k-mesh, spin-polarised): 7 s on 4 vCPUs (AMD EPYC).", "HSE06 single point (14 atoms, 3×3×3 k-mesh, spin-polarised): 25 s on 16 vCPUs (AMD EPYC).", "Together these used 23 vCPU-minutes."]}}